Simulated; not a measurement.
{"formula": "Na2TiV2Se6", "space_group": "P-1", "property": "magnetic ordering temperature, exchange couplings and magnons", "method": {"name": "r²SCAN linear response, with a classical Monte Carlo", "program": "The DFT code and UppASD 6.0.2"}, "notes": ["These values belong to the calculated collinear order, which may well not be the real one, and another order would have others.", "The spins are turned slightly, with all the electrons free to relax, and the energy is mapped on E = −Σ J e·e over pairs of unit vectors, so a positive J favours parallel spins.", "The Curie–Weiss temperature is much rougher than an ordering temperature, and can have the wrong sign where couplings compete.", "A coupling's neighbours are the number of such pairs that an atom of its first site has, on average.", "With the same couplings, quantum spins S would have mean-field and Curie–Weiss temperatures (S + 1)/S times as large as these classical ones.", "An element's sites are numbered as they come in the structure.", "The remaining notes are on the crystal's structure and ground state.", "r²SCAN can choose the wrong magnetic order, or give one to a crystal that really has none."], "caution": "Some of these results are doubtful; see the notes after them.", "structure": {"cell": {"a": 6.332, "b": 7.389, "c": 10.904, "alpha": 105.26, "beta": 90.81, "gamma": 97.07}, "sites": [["Na", "2i", 0.0115, 0.4972, 0.3372], ["Na", "2i", 0.4867, 0.5015, 0.1616], ["Ti", "2i", 0.2531, 0.0002, 0.252], ["V", "2i", 0.2429, 0.0018, 0.9011], ["V", "2i", 0.2551, 0.9993, 0.5988], ["Se", "2i", 0.1138, 0.2196, 0.7889], ["Se", "2i", 0.1151, 0.2035, 0.1162], ["Se", "2i", 0.1179, 0.2015, 0.4546], ["Se", "2i", 0.3822, 0.8005, 0.0457], ["Se", "2i", 0.3838, 0.7947, 0.3836], ["Se", "2i", 0.3864, 0.7804, 0.7106]], "relaxed_in": "r²SCAN", "starting_structure": "a calculated one, made by putting other elements into a structure from the Materials Project or the Crystallography Open Database and relaxing it with the learned potential PET-OMat"}, "values": {"curie_temperature_K": 219, "mean_field_temperature_K": 530, "curie_weiss_temperature_K": 530, "model_keeps_the_order": true, "magnon_bandwidth_meV": 240, "spin_wave_stiffness_meV_Å2": 190, "exchange_stiffness_pJ_per_m": 1.2, "mean_spins_with_what_they_induce_μB": {"V2": 2.04, "V1": 1.96}, "chief_couplings": [{"pair": "V2–V1", "distance_Å": 3.29, "neighbours": 1, "J_meV": 79.8}, {"pair": "V2–V1", "distance_Å": 7.03, "neighbours": 1, "J_meV": 20.6}, {"pair": "V1–V1", "distance_Å": 3.78, "neighbours": 1, "J_meV": 17.3}, {"pair": "V1–V1", "distance_Å": 3.89, "neighbours": 1, "J_meV": 4.5}, {"pair": "V1–V1", "distance_Å": 6.33, "neighbours": 2, "J_meV": 5.9}, {"pair": "V1–V1", "distance_Å": 7.39, "neighbours": 2, "J_meV": 0.38}, {"pair": "V2–V2", "distance_Å": 3.8, "neighbours": 1, "J_meV": 14.8}, {"pair": "V2–V2", "distance_Å": 3.86, "neighbours": 1, "J_meV": 6.5}, {"pair": "V2–V2", "distance_Å": 6.33, "neighbours": 2, "J_meV": 5.5}]}, "ground_state": {"method": "r²SCAN", "program": "dft", "energy_above_hull_meV_per_atom": 0, "magnetic_order": "ferromagnetic", "kind_of_order_is_decided_in_this_method": false}, "notes_on_the_results": {"notes": ["In this calculation it is an insulator, with a gap of 0.18 eV. That is judged on a k-mesh, between whose points so narrow a gap may close. The moment on Ti (0.26 μB) counts as induced, and not as a spin. Induced moments are by Hirshfeld's partitioning.", "All of one atom's couplings add up to: V2 +136, V1 +138 meV. The model fades them out between 7 and 14 Å, and each sum is of the faded ones, though the chief couplings are given whole.", "In the model this order is stable against every small turn, so no spiral, canting or other order lies lower.", "In one direction its order has next to no stiffness, since its layers or chains are hardly coupled or since couplings cancel, and a lone layer or chain of such spins never quite orders. So the Monte Carlo's figure is only an estimate: the temperature at which the order spreads across the finite sample that was simulated, or across one of its layers. Whether and where the real crystal orders would depend on its anisotropy and on quantum fluctuations, which are left out.", "The magnons are from linear spin-wave theory without anisotropy. Their stiffness is the geometric mean of three principal values that run from 37 to 650 meV Å².", "The response is on a k-mesh of 32 points, with a smearing of 0.05 eV. The DFT code warned that this smearing is too wide for a gap on that mesh, so the couplings may be far from those at 0 K.", "The remaining notes are on the crystal's structure and ground state.", "The crystal's relaxation began in space group C2/m with 11 atoms in the primitive cell, and didn't keep that symmetry.", "The magnetic order is undecided, since an order that lay near or below parallel spins in rougher runs has no final run on this structure.", "Calculated moments can open a gap as narrow as this crystal's in one that is really a metal, as r²SCAN's do in TaSe₂, though a real gap may also be wider."]}, "run_times": {"this_property": ["r²SCAN single point (44 atoms, 24 k-points, spin-polarised, light settings): 39 s on 16 vCPUs (Intel Xeon).", "r²SCAN single point with exchange couplings (44 atoms, 32 k-points, spin-polarised): 16 min on 16 vCPUs (Intel Xeon).", "UppASD, classical Heisenberg Monte Carlo temperature scan with the model's ground state and spin waves (8 spins and 368 couplings per cell, supercells of some thousands of spins): 98 s on 2 vCPUs (AMD EPYC).", "Together these used 4.6 vCPU-hours."]}}